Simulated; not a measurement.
{"film": "Ir", "face": "Ir(111)", "precursor": "Ir(MeCp)(cod)", "co_reactants": ["O3", "H2"], "abbreviations": {"MeCpH": "1-methylcyclopentadiene, C6H8", "MeCp": "methylcyclopentadienyl, C6H7", "cod": "1,5-cyclooctadiene, C8H12"}, "about": "A calculated cycle of thermal atomic layer deposition (ALD), in growth on one face of the film itself, so it says nothing of nucleation on another material. Its values are calculated, and use a measurement only where they say so. The precursor and the process may never have been tried, and volatility wasn't calculated. * marks an adsorbed species, (g) a gas and (s) a solid. Formulas show which atoms are joined, and no multiple bonds.", "caveat": "In rev-vdW-DF2's tests of this slab with Cl, CO and an adatom, a finer k-mesh than the energies' moved an energy of adsorption by up to 0.02 eV (1.0%), a wider cell (where the site was the same) by 0.05 eV (2.3%), and more held layers by 0.06 eV (2.9%), where the percentages are of those energies' mean size.", "series": ["Thermal ALD on Ir(111) with O3 and then H2, in which the metal's precursor changes", "Thermal ALD on Ir(111) from Ir(MeCp)(cod), in which the co-reactant changes", "Thermal ALD from Ir(MeCp)(cod) and O3 and then H2, in which the film or its face changes"], "conditions": "Ir(MeCp)(cod) at 10 Pa for 2 s, then O3 at 100 Pa for 10 s, then H2 at 100 Pa for 10 s, each followed by 5 s in vacuum.", "method": {"slab": "The slab was cut from the crystal at rev-vdW-DF2's lattice (a = 3.859 Å), and is 11.1 Å thick, with its lowest 67% of atoms held.", "dft": "Plane-wave PAW DFT in our DFT code. Each adsorbed fragment and each step was calculated alone on a slab about 11 to 14 Å wide. Learned potentials proposed poses and paths, and rev-vdW-DF2 gave the structures and the adsorbates' harmonic vibrations. r²SCAN+rVV10, optB88-vdW and RPBE are single points on those. optB88-vdW is close kin to rev-vdW-DF2, so their agreement shows little. RPBE has no dispersion, and can leave a molecule unbound on those structures, which acts as a false barrier to its landing, so its kinetics means little for bulky precursors.", "network": "The steps were listed by rule: the loss of each ligand, the scissions of small fragments, chosen transfers of H and of ligands, and the ways to volatile products. A step outside that list may be faster. A metal complex or silane that any of our cycles doses is taken only in the pose in which it lands, even where a step makes it on the face. Some have a form that is lower by 0.2 to about 2 eV, so such a step can be far too slow. A larger ligand breaks down only by the one or two routes that a rough search with the learned potential PET-MAD found easiest, and takes H in one order. That choice matters: for one Ru precursor, adding other cycles' carbon fragments cut the growth 7 to 600 times, and the precursor's own deposition thousands of times.", "rates": "Harmonic transition-state theory, on the adsorbates' own modes less a saddle's lowest, with those under 50 cm⁻¹ raised to that, and ideal gases with their full entropy. There's no tunnelling, and equivalent paths count once. Diffusion and a molecule's landing in its adsorbed state are assumed to have no barrier. An atom joins or leaves a solid, with no barrier, as a bare adatom. On a flat face a lone one usually lies well above the solid, so the last ligand may leave more easily at a real step or island. A metal atom can also do so with one of the face's O, as at a kink, and in a further run with one halogen. Either can give etching, which may or may not be real. Where DFT's layers of a compound film's own elements, or of Al or Zn, gather into islands, atoms also pass straight between those and the solids, which can speed etching as well as growth, though a step's values are a lone adatom's. Other atoms first have to leave theirs.", "simulation": "Our own mean-field rate equations, with 15 sites a nm² and nothing fitted to measurements, ran from the clean face for up to 100 cycles. Residues can go on building up for thousands, so even a growth that isn't marked as still changing may later fall, or stop. By-products never return, one with a metal, Si or B but no C or H leaves no faster than its vapour pressure in that functional allows (where it isn't also a reactant, and the calculated solids and 100 Pa of O2 can make it up; RPBE's is often many powers of ten above the others', and can give false etching), and the face keeps its structure. In a cycle, residues stay on top and block the face, and a solid that their chemical potentials favour is only noted. The precursor was also run by itself, on the steps that all its cycles on this face share, and once more with its metal's carbides, nitrides, oxides and phosphides free to grow and one atomic layer of the film within reach. Any carbon of its own can also become graphite, with no barrier, in a third such run, and in no other. In those three its own O, and its N except on a nitride, are crowded as its other fragments are. No other solid has a surface of its own, so the model can miss the growth of an oxide that ends a real window. The cycles ended sooner only where they repeated exactly, or were very slow to integrate. Any others are marked as still changing if their deposit varied by over 5% plus 0.005 atoms a nm² in the last 30, unless they swing. A swing's mean can depend on the time steps. Bare foreign adatoms that are under 1e-20 a site name no solid, unless the face also holds islands of them, or bare carbon chains.", "crowding": "A fragment's binding weakens as in DFT's layers of it, or of one with the same two or more atoms other than H, and steeply beyond the densest, which a small cell can make too sharp for a large ligand. Any other, and NH3, is raised by the layer's spreading pressure times its van der Waals footprint, and if it's volatile by at most its binding. Any attraction in DFT's layers is left out, unless single atoms gather into islands. A gas with a calculated vapour pressure counts as volatile above 1e-4 Pa, a sharp switch that can itself start or stop the growth. Only this cycle's own layers lend their curves, so another cycle on this face may crowd the same fragment differently. A molecule that may lie on top of the layer takes almost no room, so one that evaporates slowly can pile up past a layer. A metal complex's saddle is raised as its reactants are, and any other by the mean of its two sides. There are no hydrogen bonds between unlike species, so NH3 and H2O are hindered too much. In 5678 of our rev-vdW-DF2 calculations of a fragment or a saddle in a layer of another, made after this rule was chosen, the mean rise was 0.52 eV, and 0.80 eV by this rule, whose mean error was 0.50 eV (77% of the rises' mean size). 40% of those layers were of O, CO, Cl or F, and 75% on pure metals. A full layer can jam, since a step's products need their whole size in it, which can give a false lack of growth. Growth can be very sensitive to those sizes: making one residue 7% smaller cut one cycle's a hundredfold, and giving fragments that differ only in H their own sizes, in place of one, moved some onsets by over 200 K, in several functionals alike. The model also assumes that H crowds only H, that bare metal atoms crowd only each other, that a co-reactant's own O, N, halogen, Si, B, Al or Zn species crowd only each other (but for O beside a halide or oxide precursor), and that all the rest crowd each other. In DFT's layers those groups do crowd each other. The assumption stands in for a real layer's defects and for reactions on top of it, so the groups' amounts can add up to more than a real face holds. One further run has a single group. Where a layer was calculated in two cells, and its lone fragment binds more strongly in the wider one than in the narrower, that gain counts as part of the crowding here, also for the fragments that take its curve, and so isn't in the printed steps."}, "checks_against_measurements": ["This model missed our pass mark against published processes (70% of each outcome right, and temperatures within 50 K, better than guessing their median and 75% in order). So did an earlier version, whose cases guided its changes. It ran at its own doses, on flat faces, and is fitted to no case, but wasn't built blind to any. Growth counted, self-limited or not, at any temperature that the paper tried, unless one foreign solid stayed favoured. The figures are rev-vdW-DF2's. Its new cases are too few for a pass. Of 6 processes that grew the metal, it grew it in 3, but all of those are just old cases with one more dose. In 6 that grew an oxide or a nitride, it grew no metal, but nothing else either. For 7 precursors, its temperatures of decomposition were a mean 219 K from the published ones (42% of the absolute temperature; +162 K with its sign), or 120 K (23%; +40 K) if their carbon can become graphite, against 85 K for guessing their median. Many of the published ones are only upper bounds, and one is disputed. On the old cases, which are no test of the changes, it grew the metal in 19 of the 24 that did (RPBE in 4, and rev-vdW-DF2 in 2 if every adsorbate crowds every other), and wrongly in 3 of the 11 that didn't. It was off by 78 K (16%; +58 K) in 18 lowest reported temperatures of growth, against 47 K for guessing, and by 267 K (50%; +255 K) in 8 of decomposition, or 126 K (24%; +37 K) with graphite, against 86 K. Temperatures outside 50 to 650 °C count as those ends, and without graphite 9 of the 15 precursors didn't decompose below 650 °C. Most of the processes that grew the metal burn the ligands of Ru, Rh or Ir, and none confirms the model's growth from a chloride, or of a silicide or an aluminide.", "Against the tabulated enthalpies of 26 whole reactions of 12 precursors (halides, carbonyls and RuO₄), for each molecule of precursor, the mean absolute error was 1.57 eV (47% of the mean size) in rev-vdW-DF2, 1.59 (47%) in r²SCAN+rVV10, 1.94 (57%) in optB88-vdW and 1.76 (52%) in RPBE. Every one was too far uphill in every method, so the methods' spread doesn't show this error. VASP repeated three of them in all but RPBE, and was a further 0.05 to 0.36 eV uphill (2% to 13% of the error). In rev-vdW-DF2, 93 differences between them of over 0.3 eV (5.1 on average) were 15% off, and 95% had the right sign. So rev-vdW-DF2 missed our pass mark (0.5 eV and 15%). For 3 that burn two precursors' ligands, the mean absolute error was 5.53 eV (8.9% of the mean size) in rev-vdW-DF2, 4.46 (7.1%) in r²SCAN+rVV10, 5.67 (9.1%) in optB88-vdW and 4.88 (7.8%) in RPBE. So rev-vdW-DF2 missed our pass mark (the same).", "Against 15 barriers of small molecules on Ru, Rh, Ir and NiAl, derived from measurements (three are those of functionals that match molecular beams, one of them RPBE), the mean absolute error was 0.41 eV (46% of the mean size) in rev-vdW-DF2, 0.50 (55%) in r²SCAN+rVV10, 0.35 (39%) in optB88-vdW and 0.16 (18%) in RPBE. On average rev-vdW-DF2 put the 7 from the gas 0.56 eV (77%) too low, the 5 splittings on the surface 0.29 eV (31%) too low and the 3 recombinations 0.28 eV (22%) too high. In rev-vdW-DF2, 29 differences between them of over 0.2 eV (0.87 on average) were 58% off, and 86% had the right sign. So rev-vdW-DF2 missed our pass mark (0.2 eV and 25%, with differences under 50% off and 85% right in sign). RPBE met it. Trends between faces are barely tested. No measured case had a halogen, a precursor or a large ligand, or was on Mo or a silicide.", "Against 9 binding energies of H, O and small molecules on Ru, Rh and Ir, derived from measurements, the mean absolute error was 0.33 eV (29% of the mean size) in rev-vdW-DF2, 0.49 (43%) in r²SCAN+rVV10, 0.33 (29%) in optB88-vdW and 0.29 (25%) in RPBE. In rev-vdW-DF2, all of them were too strong. RPBE's error is mostly that of NH₃ and two alkanes, which it binds too weakly or not at all. In rev-vdW-DF2, 7 differences between them of over 0.2 eV (0.61 on average) were 25% off, and 100% had the right sign. So rev-vdW-DF2 missed our pass mark (0.2 eV and 25%, with differences under 50% off and 85% right in sign). Trends between faces are barely tested. No measured case had a halogen, a precursor or a large ligand, or was on Mo or a compound."], "this_network": {"fragments": 123, "steps": {"with a saddle": 206, "with no saddle on their lowest proposed path": 2, "with an estimated top": 7, "left out for want of a value": 1}, "layers": 12, "left_out": ["CH3CH* + O* → CH3C* + OH*"]}, "how_steps_are_given": "Each functional's list is the reaction energy and the barrier (electronic, in eV), and log10 of the rate constant per second at 200, 300 and 400 °C. All are for the bare face, and count from reactants that lie apart, so crowding changes them. A rate is the constant times each reactant's coverage, and a landing's is for one site at its dose's pressure. The bonds and the prefactor are rev-vdW-DF2's, and the prefactor goes with the electronic barrier at 300 °C. The lists of fastest steps rank only scissions, chosen transfers and desorption, and not additions or most other reverse steps, which may be faster.", "cycle": {"simulation": "rev-vdW-DF2's at 325 °C", "outcome": "self-limited growth", "its last cycle's balance for each Ir atom, to two figures, without traces but with side reactions, which an endless supply of gas can make huge": "1.1 Ir(MeCp)(cod)(g) + 2.2e+06 O3(g) + 1.3 H2(g) → Ir(s) + 0.055 IrO3(g) + 15 CO2(g) + 3.2e+06 O2(g) + 11 H2O(g)", "route": "One closed route along that cycle's net flows, for one unit of Ir. Others run beside it, so its net reaction needn't be the balance. On balance this route takes up no H2.", "net": {"reaction": "Ir(MeCp)(cod)(g) + 75/2 O3(g) → Ir(s) + 14 CO2(g) + 75/2 O2(g) + 19/2 H2O(g)", "electronic energy, and free energy at 200, 300 and 400 °C with each gas at 1 bar, in eV": {"rev-vdW-DF2": [-127.19, -142.39, -145.69, -148.91], "r²SCAN+rVV10": [-144.88, -160.08, -163.38, -166.6], "optB88-vdW": [-129.15, -144.35, -147.65, -150.87], "RPBE": [-132.62, -147.82, -151.12, -154.34]}, "agreement": "The functionals agree on the sign at 300 °C, where they differ by up to 17.69 eV, or 12% of its mean size.", "by_other_methods": {"about": "Enthalpy at 298 K, partly from measurement. The gases and the solid's free atoms are in each method, in Gaussians, with rev-vdW-DF2's vibrations. The atoms condense by their elements' measured enthalpies of sublimation (CRC Handbook, 2000), and a compound forms from its elements in rev-vdW-DF2. It has no spin–orbit coupling, whose lowering of a heavy atom would put deposition further downhill. No rate or simulation uses it. Against the tabulated enthalpies of 12 reductions of gaseous halides and oxides by H₂, the mean absolute error was 0.46 eV (20% of the mean size) in ωB97M-V, 0.55 (23%) in ωB97M(2) and 0.35 (15%) in CCSD(T). So ωB97M-V missed our pass mark (0.5 eV and 15%). On the 26 reactions by which the slabs' methods were checked, the mean absolute error was 0.72 eV (21% of the mean size) in ωB97M-V, 0.85 (25%) in ωB97M(2) and 0.32 (9.4%) in CCSD(T). On the 3 that burn ligands, the mean absolute error was 1.68 eV (2.7% of the mean size) in ωB97M-V, 1.68 (2.7%) in ωB97M(2) and 0.32 (2.1%) in CCSD(T) (on the 1 that gave a value). No scored case had Rh or Ir.", "enthalpy_at_25_°C_eV": {"CCSD(T)": -140.7, "ωB97M-V": -151.94, "ωB97M(2)": -149.95}}}, "doses": [{"dose": "Ir(MeCp)(cod)", "sum": "Ir(MeCp)(cod)(g) → Ir(s) + CCHCHCHC* + 2 CCHCHC* + 1/4 CHCCHC* + 23/4 H2(g)", "steps": [{"step": "Ir(MeCp)(cod)(g) → Ir(MeCp)(cod)*", "rev-vdW-DF2": [-1.29, 0.0, 3.6, 3.6, 3.5], "r²SCAN+rVV10": [-1.65, 0.0, 3.6, 3.6, 3.5], "optB88-vdW": [-1.37, 0.0, 3.6, 3.6, 3.5], "RPBE": [0.44, 0.44, -6.0, -5.1, -4.5]}, {"step": "Ir(MeCp)(cod)* → Ir(cyclo[CCH2CH2CHCHCH2CH2CH])(MeCp)* + H*", "note": "Its lowest proposed path had no saddle. Any further barrier is the height of a pose on that path over the lowest one.", "rev-vdW-DF2": [-2.64, 10.0, 10.4, 10.7], "r²SCAN+rVV10": [-3.0, 0.13, 12.0, 12.0, 12.1], "optB88-vdW": [-2.48, 0.55, 7.5, 8.3, 8.9], "RPBE": [-1.18, 1.57, -3.4, -0.6, 1.3], "log10_prefactor": 13.1}, {"step": "Ir(cyclo[CCH2CH2CHCHCH2CH2CH])(MeCp)* → Ir(MeCp)* + cyclo[CCH2CH2CHCHCH2CH2CH]*", "note": "Its top isn't a converged saddle, but is held where a learned potential's was.", "rev-vdW-DF2": [0.08, 1.78, -4.5, -1.2, 1.1], "r²SCAN+rVV10": [0.06, 1.84, -5.1, -1.7, 0.7], "optB88-vdW": [0.09, 1.72, -3.8, -0.7, 1.6], "RPBE": [-0.41, 1.53, -1.9, 0.9, 2.9], "log10_prefactor": 14.4}, {"step": "cyclo[CCH2CH2CHCHCH2CH2CH]* → cyclo[CCH2CH2CHCCH2CH2CH]* + H*", "rev-vdW-DF2": [-0.47, 0.14, 12.6, 12.7, 12.7], "r²SCAN+rVV10": [-0.57, 0.07, 13.0, 13.1, 13.1], "optB88-vdW": [-0.37, 0.25, 11.4, 11.7, 11.8], "RPBE": [-0.28, 0.3, 10.9, 11.2, 11.5], "bonds_at_the_saddle": "C–H 1.40 Å", "log10_prefactor": 13.9}, {"step": "cyclo[CCH2CH2CHCCH2CH2CH]* → cyclo[CCH2CH2CHCCHCH2CH]* + H*", "rev-vdW-DF2": [-0.38, 0.32, 10.5, 11.0, 11.3], "r²SCAN+rVV10": [-0.43, 0.3, 10.7, 11.1, 11.4], "optB88-vdW": [-0.33, 0.41, 9.6, 10.2, 10.7], "RPBE": [-0.3, 0.4, 9.7, 10.3, 10.7], "bonds_at_the_saddle": "C–H 1.51 Å", "log10_prefactor": 13.8}, {"step": "cyclo[CCH2CH2CHCCHCH2CH]* → cyclo[CCCH2CH2CCHCH2CH]* + H*", "rev-vdW-DF2": [-0.29, 0.32, 10.6, 11.1, 11.4], "r²SCAN+rVV10": [-0.42, 0.21, 11.7, 12.0, 12.2], "optB88-vdW": [-0.24, 0.41, 9.7, 10.3, 10.8], "RPBE": [-0.27, 0.36, 10.2, 10.8, 11.2], "bonds_at_the_saddle": "C–H 1.46 Å", "log10_prefactor": 13.9}, {"step": "cyclo[CCCH2CH2CCHCH2CH]* → cyclo[CCCH2CH2CCCH2CH]* + H*", "rev-vdW-DF2": [-0.07, 0.69, 6.9, 8.0, 8.8], "r²SCAN+rVV10": [-0.18, 0.62, 7.6, 8.6, 9.3], "optB88-vdW": [-0.02, 0.77, 6.0, 7.3, 8.2], "RPBE": [-0.04, 0.74, 6.3, 7.5, 8.4], "bonds_at_the_saddle": "C–H 1.39 Å", "log10_prefactor": 14.0}, {"step": "cyclo[CCCH2CH2CCCH2CH]* → CCH2CH2CCCH2CHC*", "rev-vdW-DF2": [-0.8, 1.03, 2.8, 4.6, 5.9], "r²SCAN+rVV10": [-0.93, 1.01, 2.9, 4.7, 6.0], "optB88-vdW": [-0.78, 1.07, 2.3, 4.3, 5.6], "RPBE": [-0.93, 1.03, 2.8, 4.6, 5.9], "bonds_at_the_saddle": "C–C 1.93 Å", "log10_prefactor": 13.6}, {"step": "CCH2CH2CCCH2CHC* → CCH2CH2CCCHCHC* + H*", "rev-vdW-DF2": [0.07, 1.09, 3.6, 5.4, 6.6], "r²SCAN+rVV10": [0.11, 1.2, 2.4, 4.3, 5.7], "optB88-vdW": [0.02, 1.11, 3.4, 5.1, 6.4], "RPBE": [0.02, 1.12, 3.2, 5.0, 6.3], "bonds_at_the_saddle": "C–H 1.46 Å", "log10_prefactor": 14.9}, {"step": "CCH2CH2CCCHCHC* → CCH2CH2C* + CCHCHC*", "rev-vdW-DF2": [-0.35, 1.54, -2.4, 0.3, 2.3], "r²SCAN+rVV10": [-0.51, 1.61, -3.2, -0.3, 1.7], "optB88-vdW": [-0.17, 1.6, -3.1, -0.3, 1.8], "RPBE": [-0.23, 1.59, -3.0, -0.1, 1.9], "bonds_at_the_saddle": "C–C 1.94 Å", "log10_prefactor": 13.9}, {"step": "Ir(MeCp)* → Ir(cyclo[C(CH2)CHCHCHCH])* + H*", "rev-vdW-DF2": [0.12, 0.96, 3.4, 4.9, 6.0], "r²SCAN+rVV10": [0.01, 1.03, 2.7, 4.4, 5.5], "optB88-vdW": [0.18, 0.98, 3.2, 4.8, 5.9], "RPBE": [0.49, 1.1, 1.9, 3.7, 5.0], "bonds_at_the_saddle": "C–H 1.94 Å", "log10_prefactor": 13.4}, {"step": "Ir(cyclo[C(CH2)CHCHCHCH])* → Ir* + cyclo[C(CH2)CHCHCHCH]*", "rev-vdW-DF2": [0.07, 1.01, 1.9, 3.5, 4.7], "r²SCAN+rVV10": [0.05, 1.06, 1.4, 3.1, 4.4], "optB88-vdW": [0.14, 1.14, 0.5, 2.4, 3.8], "RPBE": [0.63, 1.66, -5.0, -2.1, -0.1], "bonds_at_the_saddle": "Ir–C 2.20 Å", "log10_prefactor": 12.5}, {"step": "cyclo[C(CH2)CHCHCHCH]* → cyclo[C(CH)CHCHCHCH]* + H*", "rev-vdW-DF2": [0.59, 1.1, 2.6, 4.4, 5.7], "r²SCAN+rVV10": [0.54, 1.11, 2.6, 4.4, 5.7], "optB88-vdW": [0.68, 1.21, 1.4, 3.4, 4.9], "RPBE": [0.67, 1.19, 1.7, 3.7, 5.1], "bonds_at_the_saddle": "C–H 1.51 Å", "log10_prefactor": 14.1}, {"step": "cyclo[C(CH)CHCHCHCH]* → cyclo[C(C)CHCHCHCH]* + H*", "rev-vdW-DF2": [0.02, 0.63, 7.7, 8.7, 9.4], "r²SCAN+rVV10": [-0.04, 0.61, 8.0, 8.9, 9.6], "optB88-vdW": [0.08, 0.71, 6.9, 8.0, 8.8], "RPBE": [0.07, 0.69, 7.1, 8.2, 9.0], "bonds_at_the_saddle": "C–H 1.49 Å", "log10_prefactor": 14.3}, {"step": "cyclo[C(C)CHCHCHCH]* → cyclo[C(C)CCHCHCH]* + H*", "rev-vdW-DF2": [0.34, 0.98, 4.6, 6.3, 7.4], "r²SCAN+rVV10": [0.34, 1.02, 4.2, 5.9, 7.1], "optB88-vdW": [0.28, 0.96, 4.9, 6.5, 7.6], "RPBE": [0.17, 0.84, 6.1, 7.5, 8.5], "bonds_at_the_saddle": "C–H 1.47 Å", "log10_prefactor": 14.9}, {"step": "cyclo[C(C)CCHCHCH]* → CCHCHCHCC*", "rev-vdW-DF2": [-0.29, 0.95, 4.1, 5.8, 7.0], "r²SCAN+rVV10": [-0.3, 1.03, 3.2, 5.1, 6.4], "optB88-vdW": [-0.37, 0.93, 4.3, 6.0, 7.2], "RPBE": [-0.51, 0.8, 5.7, 7.1, 8.2], "bonds_at_the_saddle": "C–C 1.96 Å", "log10_prefactor": 14.2}, {"step": "CCHCHCHCC* → CCHCHCHC* + C*", "rev-vdW-DF2": [-0.56, 0.9, 4.0, 5.6, 6.7], "r²SCAN+rVV10": [-0.75, 0.92, 3.8, 5.4, 6.6], "optB88-vdW": [-0.4, 1.0, 3.0, 4.8, 6.0], "RPBE": [-0.23, 1.04, 2.5, 4.4, 5.7], "bonds_at_the_saddle": "C–C 1.92 Å", "log10_prefactor": 13.5}, {"step": "CCH2CH2C* → CCH2CHC* + H*", "rev-vdW-DF2": [0.28, 0.99, 3.7, 5.4, 6.5], "r²SCAN+rVV10": [0.16, 0.93, 4.4, 5.9, 6.9], "optB88-vdW": [0.35, 1.08, 2.8, 4.6, 5.9], "RPBE": [0.43, 1.15, 2.1, 4.0, 5.3], "bonds_at_the_saddle": "C–H 1.63 Å", "log10_prefactor": 14.1}, {"step": "CCH2CHC* → CCHCHC* + H*", "rev-vdW-DF2": [-0.14, 0.8, 5.8, 7.1, 8.0], "r²SCAN+rVV10": [-0.23, 0.75, 6.4, 7.6, 8.4], "optB88-vdW": [-0.08, 0.9, 4.8, 6.2, 7.3], "RPBE": [-0.02, 0.93, 4.5, 6.0, 7.0], "bonds_at_the_saddle": "C–H 1.47 Å", "log10_prefactor": 14.1}, {"step": "C* + H* → CH*", "times": "1/2", "rev-vdW-DF2": [-0.47, 0.63, 6.5, 7.6, 8.4], "r²SCAN+rVV10": [-0.37, 0.68, 6.0, 7.2, 8.1], "optB88-vdW": [-0.5, 0.66, 6.2, 7.3, 8.2], "RPBE": [-0.54, 0.62, 6.6, 7.7, 8.5], "bonds_at_the_saddle": "C–H 1.53 Å", "log10_prefactor": 13.2}, {"step": "CH* + C* → CHC*", "times": "1/4", "rev-vdW-DF2": [0.72, 1.44, -2.3, 0.4, 2.3], "r²SCAN+rVV10": [0.79, 1.53, -3.2, -0.4, 1.6], "optB88-vdW": [0.68, 1.41, -2.0, 0.6, 2.5], "RPBE": [0.65, 1.41, -2.0, 0.7, 2.5], "bonds_at_the_saddle": "C–C 2.29 Å", "log10_prefactor": 13.0}, {"step": "CHC* + C* → CCHC*", "times": "1/4", "rev-vdW-DF2": [-0.1, 1.11, 1.5, 3.5, 5.0], "r²SCAN+rVV10": [0.05, 1.27, -0.2, 2.1, 3.7], "optB88-vdW": [-0.11, 1.09, 1.7, 3.7, 5.1], "RPBE": [-0.14, 1.11, 1.4, 3.4, 4.9], "bonds_at_the_saddle": "C–C 2.21 Å", "log10_prefactor": 13.2}, {"step": "CCHC* + CH* → CHCCHC*", "times": "1/4", "rev-vdW-DF2": [0.05, 1.35, -1.6, 1.0, 2.7], "r²SCAN+rVV10": [0.08, 1.42, -2.3, 0.4, 2.2], "optB88-vdW": [0.01, 1.31, -1.1, 1.4, 3.1], "RPBE": [0.05, 1.32, -1.2, 1.3, 3.0], "bonds_at_the_saddle": "C–C 2.36 Å", "log10_prefactor": 12.9}, {"step": "2 H* → H2*", "times": "23/4", "rev-vdW-DF2": [0.96, 1.01, 4.0, 6.0, 7.3], "r²SCAN+rVV10": [1.18, 1.19, 2.2, 4.4, 6.0], "optB88-vdW": [0.88, 0.95, 4.7, 6.5, 7.8], "RPBE": [0.77, 0.93, 4.9, 6.7, 7.9], "bonds_at_the_saddle": "H–H 0.76 Å", "log10_prefactor": 14.9}, {"step": "H2* → H2(g)", "times": "23/4", "rev-vdW-DF2": [0.05, 0.05, 11.1, 11.0, 11.0], "r²SCAN+rVV10": [0.06, 0.06, 11.0, 10.9, 10.9], "optB88-vdW": [0.06, 0.06, 11.0, 10.9, 10.9], "RPBE": [-0.02, 0.0, 11.8, 11.6, 11.5], "log10_prefactor": 11.4}, {"step": "Ir* → Ir(s)", "reaction_energy_eV": {"rev-vdW-DF2": -1.83, "r²SCAN+rVV10": -1.93, "optB88-vdW": -1.73, "RPBE": -1.72}}]}, {"dose": "O3", "sum": "CCHCHCHC* + 2 CCHCHC* + 1/4 CHCCHC* + 75/2 O3(g) → 14 CO2(g) + 75/2 O2(g) + 15/4 H2O(g) + 23/4 O*", "steps": [{"step": "CCHCHC* → CHCHC* + C*", "times": "2", "rev-vdW-DF2": [0.53, 1.65, -3.9, -0.9, 1.2], "r²SCAN+rVV10": [0.42, 1.69, -4.3, -1.3, 0.9], "optB88-vdW": [0.54, 1.65, -4.0, -0.9, 1.2], "RPBE": [0.57, 1.69, -4.3, -1.2, 0.9], "bonds_at_the_saddle": "C–C 2.13 Å", "log10_prefactor": 13.6}, {"step": "CHCCHC* → CCHC* + CH*", "times": "1/4", "rev-vdW-DF2": [-0.05, 1.3, -0.5, 1.8, 3.4], "r²SCAN+rVV10": [-0.08, 1.34, -0.9, 1.5, 3.2], "optB88-vdW": [-0.01, 1.29, -0.5, 1.9, 3.5], "RPBE": [-0.05, 1.27, -0.2, 2.1, 3.7], "bonds_at_the_saddle": "C–C 2.36 Å", "log10_prefactor": 13.2}, {"step": "O3(g) → O3*", "times": "75/2", "rev-vdW-DF2": [-2.67, 0.0, 5.1, 5.0, 5.0], "r²SCAN+rVV10": [-3.07, 0.0, 5.1, 5.0, 5.0], "optB88-vdW": [-2.73, 0.0, 5.1, 5.0, 5.0], "RPBE": [-1.75, 0.0, 5.1, 5.0, 5.0]}, {"step": "CCHC* → CHC* + C*", "times": "1/4", "rev-vdW-DF2": [0.1, 1.2, 1.4, 3.6, 5.1], "r²SCAN+rVV10": [-0.05, 1.22, 1.3, 3.5, 5.0], "optB88-vdW": [0.11, 1.19, 1.5, 3.7, 5.2], "RPBE": [0.14, 1.25, 0.9, 3.2, 4.8], "bonds_at_the_saddle": "C–C 2.21 Å", "log10_prefactor": 14.2}, {"step": "O3* → O2* + O*, with no saddle by assumption", "times": "75/2", "note": "Many starts of O3* fell apart as they relaxed on the learned potential PET-MAD, so the simulation lets it split and rejoin with no saddle, beside any path that has one. DFT didn't test that.", "reaction_energy_eV": {"rev-vdW-DF2": -2.21, "r²SCAN+rVV10": -2.34, "optB88-vdW": -2.23, "RPBE": -2.12}}, {"step": "O2* → O2(g)", "times": "75/2", "rev-vdW-DF2": [1.59, 1.59, 0.3, 3.2, 5.1], "r²SCAN+rVV10": [1.55, 1.55, 0.8, 3.6, 5.5], "optB88-vdW": [1.61, 1.61, 0.2, 3.0, 5.0], "RPBE": [0.87, 0.87, 8.0, 9.5, 10.5], "log10_prefactor": 17.2}, {"step": "CCHCHCHC* + O* → CCHCH(O)CHC*", "rev-vdW-DF2": [0.71, 1.25, -1.2, 1.1, 2.8], "r²SCAN+rVV10": [0.72, 1.4, -2.8, -0.2, 1.6], "optB88-vdW": [0.77, 1.26, -1.2, 1.1, 2.7], "RPBE": [0.76, 1.26, -1.3, 1.0, 2.7], "bonds_at_the_saddle": "C–O 2.01 Å", "log10_prefactor": 12.1}, {"step": "CCHCH(O)CHC* → CCHCHO* + CHC*", "rev-vdW-DF2": [0.11, 0.87, 5.2, 6.7, 7.8], "r²SCAN+rVV10": [0.01, 0.9, 4.9, 6.5, 7.6], "optB88-vdW": [0.09, 0.84, 5.5, 7.0, 8.0], "RPBE": [-0.01, 0.87, 5.2, 6.8, 7.9], "bonds_at_the_saddle": "C–C 2.26 Å", "log10_prefactor": 14.4}, {"step": "CCHCHO* → CCHCO* + H*", "times": "3", "rev-vdW-DF2": [-0.08, 0.65, 7.9, 8.9, 9.6], "r²SCAN+rVV10": [-0.07, 0.68, 7.5, 8.5, 9.3], "optB88-vdW": [-0.04, 0.71, 7.1, 8.3, 9.1], "RPBE": [-0.16, 0.56, 8.8, 9.6, 10.2], "bonds_at_the_saddle": "C–H 1.46 Å", "log10_prefactor": 14.5}, {"step": "CCHCO* → CHC* + CO*", "times": "3", "rev-vdW-DF2": [-0.43, 0.69, 6.9, 8.1, 8.9], "r²SCAN+rVV10": [-0.61, 0.68, 7.0, 8.2, 9.0], "optB88-vdW": [-0.43, 0.67, 7.1, 8.3, 9.1], "RPBE": [-0.52, 0.69, 6.9, 8.2, 9.0], "bonds_at_the_saddle": "C–C 2.06 Å", "log10_prefactor": 14.2}, {"step": "CHCHC* + O* → CCHCHO*", "times": "2", "rev-vdW-DF2": [-0.27, 1.24, 0.0, 2.3, 3.9], "r²SCAN+rVV10": [-0.21, 1.4, -1.7, 0.9, 2.7], "optB88-vdW": [-0.34, 1.2, 0.5, 2.7, 4.2], "RPBE": [-0.44, 1.25, 0.0, 2.3, 3.9], "bonds_at_the_saddle": "C–O 2.19 Å", "log10_prefactor": 13.2}, {"step": "CHC* + O* → CHCO*", "times": "17/4", "rev-vdW-DF2": [-0.66, 1.32, -1.1, 1.3, 3.0], "r²SCAN+rVV10": [-0.48, 1.48, -2.9, -0.1, 1.8], "optB88-vdW": [-0.74, 1.29, -0.9, 1.5, 3.2], "RPBE": [-0.95, 1.3, -1.0, 1.5, 3.1], "bonds_at_the_saddle": "C–O 2.00 Å", "log10_prefactor": 12.9}, {"step": "CHCO* → CO* + CH*", "times": "17/4", "rev-vdW-DF2": [-1.31, 0.41, 9.4, 10.1, 10.6], "r²SCAN+rVV10": [-1.49, 0.37, 9.9, 10.5, 10.9], "optB88-vdW": [-1.3, 0.44, 9.2, 9.9, 10.4], "RPBE": [-1.37, 0.39, 9.6, 10.3, 10.8], "bonds_at_the_saddle": "C–C 1.66 Å", "log10_prefactor": 13.7}, {"step": "CH* + O* → HCO*", "times": "9/2", "rev-vdW-DF2": [0.29, 1.7, -4.9, -1.7, 0.5], "r²SCAN+rVV10": [0.35, 1.84, -6.3, -2.9, -0.5], "optB88-vdW": [0.21, 1.69, -4.7, -1.6, 0.6], "RPBE": [0.12, 1.67, -4.5, -1.4, 0.8], "bonds_at_the_saddle": "C–O 1.88 Å", "log10_prefactor": 13.2}, {"step": "HCO* → CO* + H*", "times": "9/2", "rev-vdW-DF2": [-1.07, 0.51, 8.8, 9.6, 10.2], "r²SCAN+rVV10": [-1.16, 0.61, 7.7, 8.8, 9.5], "optB88-vdW": [-1.07, 0.5, 8.9, 9.7, 10.3], "RPBE": [-1.24, 0.36, 10.4, 10.9, 11.3], "bonds_at_the_saddle": "C–H 1.18 Å", "log10_prefactor": 14.1}, {"step": "C* + O* → CO*", "times": "9/4", "rev-vdW-DF2": [-1.25, 1.87, -6.5, -3.0, -0.6], "r²SCAN+rVV10": [-1.18, 2.06, -8.5, -4.7, -2.0], "optB88-vdW": [-1.36, 1.87, -6.5, -3.0, -0.6], "RPBE": [-1.66, 1.83, -6.0, -2.6, -0.3], "bonds_at_the_saddle": "C–O 1.82 Å", "log10_prefactor": 13.4}, {"step": "CO* + O* → CO2*", "times": "14", "rev-vdW-DF2": [0.8, 1.28, -0.9, 1.5, 3.2], "r²SCAN+rVV10": [0.99, 1.42, -2.3, 0.4, 2.2], "optB88-vdW": [0.75, 1.3, -1.0, 1.4, 3.0], "RPBE": [0.36, 1.35, -1.5, 1.0, 2.7], "bonds_at_the_saddle": "O–C 1.76 Å", "log10_prefactor": 12.8}, {"step": "CO2* → CO2(g)", "times": "14", "rev-vdW-DF2": [0.17, 0.17, 12.3, 12.5, 12.6], "r²SCAN+rVV10": [0.26, 0.26, 11.4, 11.7, 11.9], "optB88-vdW": [0.22, 0.22, 11.8, 12.0, 12.2], "RPBE": [-0.1, 0.0, 13.0, 13.1, 13.1], "log10_prefactor": 14.0}, {"step": "H* + O* → OH*", "times": "15/2", "rev-vdW-DF2": [0.26, 1.18, 1.0, 3.1, 4.6], "r²SCAN+rVV10": [0.29, 1.33, -0.6, 1.8, 3.5], "optB88-vdW": [0.25, 1.21, 0.7, 2.9, 4.4], "RPBE": [0.2, 1.17, 1.1, 3.2, 4.7], "bonds_at_the_saddle": "O–H 1.43 Å", "log10_prefactor": 13.5}, {"step": "2 OH* → H2O* + O*", "times": "15/4", "rev-vdW-DF2": [-0.49, 0.0, 13.0, 13.1, 13.1], "r²SCAN+rVV10": [-0.47, 0.0, 13.0, 13.1, 13.1], "optB88-vdW": [-0.48, 0.0, 13.0, 13.1, 13.1], "RPBE": [-0.58, 0.0, 13.0, 13.1, 13.1], "bonds_at_the_saddle": "O–H 1.23 Å, H–O 1.20 Å", "log10_prefactor": 13.1}, {"step": "H2O* → H2O(g)", "times": "15/4", "rev-vdW-DF2": [0.53, 0.53, 10.0, 10.8, 11.3], "r²SCAN+rVV10": [0.7, 0.7, 8.2, 9.3, 10.1], "optB88-vdW": [0.52, 0.52, 10.1, 10.9, 11.4], "RPBE": [0.08, 0.08, 13.0, 13.1, 13.1], "log10_prefactor": 15.5}]}, {"dose": "H2", "sum": "23/4 H2(g) + 23/4 O* → 23/4 H2O(g)", "steps": [{"step": "H2(g) → H2*", "times": "23/4", "rev-vdW-DF2": [-0.05, 0.0, 5.8, 5.7, 5.7], "r²SCAN+rVV10": [-0.06, 0.0, 5.8, 5.7, 5.7], "optB88-vdW": [-0.06, 0.0, 5.8, 5.7, 5.7], "RPBE": [0.02, 0.02, 5.8, 5.7, 5.7]}, {"step": "H2* → 2 H*", "times": "23/4", "rev-vdW-DF2": [-0.96, 0.06, 10.7, 10.8, 10.9], "r²SCAN+rVV10": [-1.18, 0.0, 11.3, 11.3, 11.3], "optB88-vdW": [-0.88, 0.07, 10.6, 10.7, 10.8], "RPBE": [-0.77, 0.16, 9.6, 9.9, 10.1], "bonds_at_the_saddle": "H–H 0.76 Å", "log10_prefactor": 11.3}, {"step": "H* + O* → OH*", "times": "23/4", "values": "as above"}, {"step": "OH* + H* → H2O*", "times": "23/4", "rev-vdW-DF2": [-0.23, 0.56, 7.7, 8.6, 9.3], "r²SCAN+rVV10": [-0.18, 0.68, 6.4, 7.5, 8.4], "optB88-vdW": [-0.23, 0.57, 7.5, 8.5, 9.2], "RPBE": [-0.38, 0.49, 8.4, 9.3, 9.8], "bonds_at_the_saddle": "O–H 1.48 Å", "log10_prefactor": 13.6}, {"step": "H2O* → H2O(g)", "times": "23/4", "values": "as above"}]}]}, "competing_reactions": {"fastest_steps_of_each_reactant_and_ligand": {"Ir(MeCp)(cod)*": [{"step": "Ir(MeCp)(cod)* → Ir(cyclo[CCH2CH2CHCHCH2CH2CH])(MeCp)* + H*", "values": "as above"}, {"step": "Ir(MeCp)(cod)* → Ir(cyclo[C(CH2)CHCHCHCH])(cod)* + H*", "rev-vdW-DF2": [-2.85, 0.61, 6.8, 7.9, 8.7], "r²SCAN+rVV10": [-3.22, 0.57, 7.2, 8.2, 8.9], "optB88-vdW": [-2.68, 0.7, 5.8, 7.1, 8.0], "RPBE": [-1.47, 0.61, 6.7, 7.9, 8.6], "bonds_at_the_saddle": "C–H 1.43 Å", "log10_prefactor": 13.2}, {"step": "Ir(MeCp)(cod)* + O* → Ir(cod)* + cyclo[C(CH3)(O)CHCHCHCH]*", "note": "Its top isn't a converged saddle, but is held where a learned potential's was.", "rev-vdW-DF2": [-2.44, 0.48, 6.5, 7.4, 8.1], "r²SCAN+rVV10": [-2.66, 0.44, 7.0, 7.8, 8.4], "optB88-vdW": [-2.36, 0.45, 6.9, 7.8, 8.4], "RPBE": [-1.72, 1.32, -2.4, 0.1, 1.8], "log10_prefactor": 11.7}, {"step": "Ir(MeCp)(cod)* → Ir(MeCp)(cod)(g)", "rev-vdW-DF2": [1.29, 1.29, 4.1, 6.5, 8.2], "r²SCAN+rVV10": [1.65, 1.65, 0.3, 3.4, 5.6], "optB88-vdW": [1.37, 1.37, 3.3, 5.9, 7.6], "RPBE": [-0.44, 0.0, 13.0, 13.1, 13.1], "log10_prefactor": 17.9}], "O3*": [{"step": "O3* → O2* + O*", "note": "Its lowest proposed path had no saddle. Any further barrier is the height of a pose on that path over the lowest one.", "rev-vdW-DF2": [-2.21, 0.0, 12.6, 12.5, 12.5], "r²SCAN+rVV10": [-2.34, 0.0, 12.9, 12.9, 12.8], "optB88-vdW": [-2.23, 0.0, 12.8, 12.8, 12.7], "RPBE": [-2.12, 0.04, 12.0, 12.1, 12.1], "log10_prefactor": 12.5}, {"step": "O3* → O3(g)", "rev-vdW-DF2": [2.67, 2.67, -11.4, -6.6, -3.2], "r²SCAN+rVV10": [3.07, 3.07, -15.6, -10.0, -6.2], "optB88-vdW": [2.73, 2.73, -12.0, -7.1, -3.6], "RPBE": [1.75, 1.75, -1.5, 1.6, 3.7], "log10_prefactor": 16.9}], "H2*": [{"step": "H2* → H2(g)", "values": "as above"}, {"step": "H2* → 2 H*", "values": "as above"}], "(MeCp)*": [{"step": "(MeCp)* → cyclo[C(CH2)CHCHCHCH]* + H*", "rev-vdW-DF2": [-0.49, 0.51, 9.1, 9.9, 10.4], "r²SCAN+rVV10": [-0.62, 0.43, 9.9, 10.5, 11.0], "optB88-vdW": [-0.43, 0.61, 8.0, 9.0, 9.6], "RPBE": [-0.32, 0.66, 7.5, 8.5, 9.3], "bonds_at_the_saddle": "C–H 1.38 Å", "log10_prefactor": 14.3}, {"step": "(MeCp)* + O* → cyclo[C(CH2)CHCHCHCH]* + OH*", "rev-vdW-DF2": [-0.23, 1.1, 2.5, 4.3, 5.6], "r²SCAN+rVV10": [-0.33, 1.15, 2.0, 3.9, 5.2], "optB88-vdW": [-0.18, 1.11, 2.4, 4.3, 5.5], "RPBE": [-0.12, 1.13, 2.2, 4.0, 5.4], "bonds_at_the_saddle": "C–H 1.46 Å, H–O 1.13 Å", "log10_prefactor": 14.0}], "cod*": [{"step": "cod* → cyclo[CCH2CH2CHCHCH2CH2CH]* + H*", "rev-vdW-DF2": [-0.43, 0.13, 12.6, 12.6, 12.6], "r²SCAN+rVV10": [-0.46, 0.09, 13.0, 12.9, 12.9], "optB88-vdW": [-0.35, 0.25, 11.3, 11.5, 11.7], "RPBE": [-0.35, 0.22, 11.5, 11.8, 11.9], "bonds_at_the_saddle": "C–H 1.46 Å", "log10_prefactor": 13.7}, {"step": "cod* + O* → cyclo[CCH2CH2CHCHCH2CH2CH]* + OH*", "rev-vdW-DF2": [-0.17, 0.96, 4.2, 5.8, 6.9], "r²SCAN+rVV10": [-0.17, 1.04, 3.4, 5.1, 6.3], "optB88-vdW": [-0.1, 1.01, 3.7, 5.4, 6.5], "RPBE": [-0.15, 1.02, 3.6, 5.2, 6.4], "bonds_at_the_saddle": "C–H 1.33 Å, H–O 1.28 Å", "log10_prefactor": 14.2}, {"step": "cod* → cod(g)", "rev-vdW-DF2": [2.07, 2.07, -2.9, 0.9, 3.6], "r²SCAN+rVV10": [2.54, 2.54, -7.9, -3.2, 0.1], "optB88-vdW": [1.95, 1.95, -1.6, 2.0, 4.5], "RPBE": [-0.05, 0.0, 13.0, 13.1, 13.1], "log10_prefactor": 19.2}]}, "the_precursor_alone": {"about": "One dose and purge of the precursor on the clean face at 400 °C, in rev-vdW-DF2's simulation.", "gases_given_off_less_taken_up_per_nm2": {"H2(g)": 7.5, "Ir(MeCp)(cod)(g)": -1.3, "cyclo[C(CH2)CHCHCHCH](g)": 0.049}, "left_on_each_nm2": {"CCHCHC*": 2.9, "CCHCHCHC*": 1.3}, "one_of_its_routes": "Ir(MeCp)(cod)(g) → Ir(s) + CCHCHCHC* + 9/4 CCHCHC* + 23/4 H2(g)", "steps": [{"step": "Ir(MeCp)(cod)(g) → Ir(MeCp)(cod)*", "values": "as above"}, {"step": "Ir(MeCp)(cod)* → Ir(cyclo[CCH2CH2CHCHCH2CH2CH])(MeCp)* + H*", "values": "as above"}, {"step": "Ir(cyclo[CCH2CH2CHCHCH2CH2CH])(MeCp)* → Ir(MeCp)* + cyclo[CCH2CH2CHCHCH2CH2CH]*", "values": "as above"}, {"step": "cyclo[CCH2CH2CHCHCH2CH2CH]* → cyclo[CCH2CH2CHCCH2CH2CH]* + H*", "values": "as above"}, {"step": "cyclo[CCH2CH2CHCCH2CH2CH]* → cyclo[CCH2CH2CHCCHCH2CH]* + H*", "values": "as above"}, {"step": "cyclo[CCH2CH2CHCCHCH2CH]* → cyclo[CCCH2CH2CCHCH2CH]* + H*", "values": "as above"}, {"step": "cyclo[CCCH2CH2CCHCH2CH]* → cyclo[CCCH2CH2CCCH2CH]* + H*", "values": "as above"}, {"step": "cyclo[CCCH2CH2CCCH2CH]* → CCH2CH2CCCH2CHC*", "values": "as above"}, {"step": "CCH2CH2CCCH2CHC* → CCH2CH2CCCHCHC* + H*", "values": "as above"}, {"step": "CCH2CH2CCCHCHC* → CCH2CH2C* + CCHCHC*", "values": "as above"}, {"step": "Ir(MeCp)* → Ir(cyclo[C(CH2)CHCHCHCH])* + H*", "values": "as above"}, {"step": "Ir(cyclo[C(CH2)CHCHCHCH])* → Ir* + cyclo[C(CH2)CHCHCHCH]*", "values": "as above"}, {"step": "cyclo[C(CH2)CHCHCHCH]* → cyclo[C(CH)CHCHCHCH]* + H*", "values": "as above"}, {"step": "cyclo[C(CH)CHCHCHCH]* → cyclo[C(C)CHCHCHCH]* + H*", "values": "as above"}, {"step": "cyclo[C(C)CHCHCHCH]* → cyclo[C(C)CCHCHCH]* + H*", "values": "as above"}, {"step": "cyclo[C(C)CCHCHCH]* → CCHCHCHCC*", "values": "as above"}, {"step": "CCHCHCHCC* → CCHCHCHC* + C*", "values": "as above"}, {"step": "CCH2CH2C* → CCH2CHC* + H*", "values": "as above"}, {"step": "CCH2CHC* → CCHCHC* + H*", "values": "as above"}, {"step": "C* + H* → CH*", "times": "1/2", "values": "as above"}, {"step": "CH* + C* → CHC*", "times": "1/4", "values": "as above"}, {"step": "CHC* + CH* → CHCHC*", "times": "1/4", "rev-vdW-DF2": [0.0, 1.27, -0.5, 1.8, 3.4], "r²SCAN+rVV10": [0.08, 1.4, -1.9, 0.7, 2.5], "optB88-vdW": [-0.05, 1.25, -0.3, 2.0, 3.6], "RPBE": [-0.01, 1.27, -0.6, 1.8, 3.4], "bonds_at_the_saddle": "C–C 2.00 Å", "log10_prefactor": 13.0}, {"step": "CHCHC* + C* → CCHCHC*", "times": "1/4", "rev-vdW-DF2": [-0.53, 1.12, 1.2, 3.2, 4.7], "r²SCAN+rVV10": [-0.42, 1.27, -0.4, 1.9, 3.6], "optB88-vdW": [-0.54, 1.12, 1.2, 3.3, 4.7], "RPBE": [-0.57, 1.12, 1.2, 3.3, 4.7], "bonds_at_the_saddle": "C–C 2.13 Å", "log10_prefactor": 13.1}, {"step": "2 H* → H2*", "times": "23/4", "values": "as above"}, {"step": "H2* → H2(g)", "times": "23/4", "values": "as above"}, {"step": "Ir* → Ir(s)", "values": "as above"}]}, "by_thermodynamics": {"about": "Each reactant's most favourable overall reaction by itself or with the film, whatever its rate, among the calculated solids and this network's gases, by rev-vdW-DF2's free energy at 300 °C.", "Ir(MeCp)(cod)": {"reaction": "Ir(MeCp)(cod)(g) → Ir(s) + 37/4 C(s) + 19/4 CH4(g)", "electronic energy, and free energy at 200, 300 and 400 °C with each gas at 1 bar, in eV": {"rev-vdW-DF2": [-5.68, -8.34, -8.84, -9.31], "r²SCAN+rVV10": [-5.86, -8.53, -9.02, -9.5], "optB88-vdW": [-5.87, -8.53, -9.03, -9.5], "RPBE": [-5.0, -7.67, -8.16, -8.64]}, "agreement": "The functionals agree on the sign at 300 °C, where they differ by up to 0.87 eV, or 10% of its mean size."}, "O3": {"reaction": "3/2 Ir(s) + O3(g) → 3/2 IrO2(s)", "electronic energy, and free energy at 200, 300 and 400 °C with each gas at 1 bar, in eV": {"rev-vdW-DF2": [-5.52, -4.38, -4.16, -3.93], "r²SCAN+rVV10": [-6.27, -5.12, -4.9, -4.68], "optB88-vdW": [-5.96, -4.81, -4.59, -4.37], "RPBE": [-4.19, -3.04, -2.82, -2.6]}, "agreement": "The functionals agree on the sign at 300 °C, where they differ by up to 2.08 eV, or 51% of its mean size."}, "H2": "none"}, "decomposition_in_the_gas": {"method": "Single points in Gaussian bases in our DFT code, on PBE0-D3(BJ) structures, for the single steps that a search with the learned potential OrbMol-v2 found likeliest. Saddles have transition-state theory's rates, and bonds that break without one a ceiling, from rejoining at every collision. The rates are for 10 Pa of the vapour in 100 Pa of N2, and are forward ones alone, so less is lost where the products rejoin. Surfaces, chains and routes of several steps aren't counted, and can be far faster. Against 5 measured rates of silanes' and aluminium alkyls' eliminations at high pressure, the rates were off by a mean factor of 18.1 in ωB97M-V, 19.8 in PBE0-D3(BJ) and 86.0 in r²SCAN-D4. As free-energy barriers, in ωB97M-V, 8 differences between them of over 0.2 eV (0.68 on average) were 29% off, and 100% had the right sign. So ωB97M-V missed our pass mark (tenfold, with differences under 50% off and 85% right in sign). No transition metal's rate was checked, nor the slowing at low pressure. These rates aren't in the simulation.", "Ir(MeCp)(cod)": {"fastest_at_400_°C": "Ir(MeCp)(cod) → Ir(cyclo[CH2CH2CHCHCH2CHCHCH])(MeCp) + H", "doubts": ["A cyclic diene can pass its hydrogens to the metal and on to another ligand, or lose them as H2, in several steps, which the total lacks."], "log10 of a ceiling on the calculated channels' forward rate per second at 200, 300 and 400 °C": {"ωB97M-V": [-23.8, -17.2, -12.4], "PBE0-D3(BJ)": [-21.4, -15.3, -10.9], "r²SCAN-D4": [-20.0, -14.2, -10.0], "ωB97M(2)": [-23.6, -16.8, -12.2]}}, "O3": {"fastest_at_400_°C": "O3 → O2 + O", "log10 of a ceiling on the calculated channels' forward rate per second at 200, 300 and 400 °C": {"ωB97M-V": [0.5, 1.8, 2.7], "PBE0-D3(BJ)": [0.5, 1.8, 2.7], "r²SCAN-D4": [-1.4, 0.2, 1.4], "ωB97M(2)": [0.3, 1.6, 2.5], "CCSD(T)": [-1.6, 0.1, 1.3]}}, "H2": {"fastest_at_400_°C": "H2 → 2 H", "log10 of a ceiling on the calculated channels' forward rate per second at 200, 300 and 400 °C": {"ωB97M-V": [-39.8, -31.6, -25.8], "PBE0-D3(BJ)": [-38.0, -30.1, -24.5], "r²SCAN-D4": [-39.4, -31.3, -25.6], "ωB97M(2)": [-39.8, -31.6, -25.8], "CCSD(T)": [-40.2, -31.9, -26.1]}}}}, "simulated_growth": {"about": "Simulated every 25 °C. Growth is the metal's atoms a nm² in the last cycle, and counts from 0.15. It's unlimited, as in chemical vapour deposition, if it's over 30 or if a dose of the precursor by itself still deposits over a quarter as much after 200 to 1,900 s of it, on the shared steps, which lack any traps or routes that this cycle's add. That deposit may then still be changing, by tenfold or more. What one reactant deposits otherwise is named at about that share, and etching is a net loss of the metal. Such rates assume an endless supply of gas. Self-limited growth needn't be saturated, since the cycle may clear the residues that stop a reactant by itself. A window is where growth is self-limited, the metal's share of the deposit is within 9 at.% of the film's, the precursor doesn't go on depositing with its residues, and no foreign solid is named. One is named only if it's favoured at the end of every dose (in unlimited growth, of the precursor's), among the elements and the incomplete set of compounds, nearly all binary, that were calculated. The face also has to hold over one atom a nm² of each of its foreign elements, even if only in whole ligands, so a solid may be favoured within a window too. Of several, the one that gains most for each of its atoms is named, though another may be more stable. Where the cycles swing, and no solid passes that test in all of them, one that passes it in over half of them is named. Wherever growth passed those tests as self-limited, up to five cycles were also run with the precursor's dose 100 times as long, and likewise with that of any co-reactant with Al or Zn. The precursor's part of a deposit is its metal, and that co-reactant's is all the rest. Unless that part was then under 4.5 atoms a nm², or under 7.5 times the usual growth, whole runs followed with the dose 10 and 100 times as long, and one that swings gives its mean. A rise from one length to the next is steep if each usual dose's length adds over 0.15 atoms a nm², and over a quarter of the usual growth. Growth doesn't count as self-limited where that part passes 45 atoms a nm² (80 for the precursor on a metal, with a co-reactant of Si or B, or with one of Al or Zn where the precursor alone deposits under 0.15) with or after a steep rise, even if it then levels off. Where the hundredfold dose gave under 45, but over 13.5 and over 22.5 times the usual growth, a dose 1,000 times as long was run too, which counts only if its own rise is steep. All those runs start from the clean face, which a longer dose can poison sooner, so a rise can be missed. The amounts are given up to 400 °C, and not for the further runs. All four functionals put every checked deposition from a halide, a carbonyl or RuO4 too far uphill, by about half of its enthalpy's mean size, so a lack of growth, or etching, may be false even where they agree.", "doubt": "The precursor's carbon has no sink in the model's main runs, so any that stays shuts the face, and limits the growth by assumption. A lack of deposition by the precursor alone, or a window's upper end, is therefore no sign that it's stable. In the other limit, if its carbon can also become graphite with no barrier, which may be too easy, the precursor alone first goes on depositing at 400 °C in rev-vdW-DF2. Only bare C atoms and chains become graphite, so any other fragments can jam the face, and delay that by over 100 K. IrO2 or IrO3 leaves as fast as its vapour pressure in the model allows at 325 to 350 and 425 to 650 °C in rev-vdW-DF2; 500 to 650 °C in r²SCAN+rVV10; 325 to 650 °C in optB88-vdW. That rate is an upper bound, and the pressure can be several powers of ten off, so any etching, onset or end of growth there is unsure. Up to 400 °C the film is etched as IrO3 in only some functionals (400 °C in rev-vdW-DF2; 400 °C in optB88-vdW; 50 to 400 °C in RPBE), so that may be their error. At 50 °C that gas's vapour pressure is about 1e-21 Pa in rev-vdW-DF2, 1e-30 Pa in r²SCAN+rVV10, 1e-22 Pa in optB88-vdW and 1e2 Pa in RPBE. Whether rev-vdW-DF2 has a window rests on which adsorbates are assumed to crowd each other.", "rev-vdW-DF2": {"outcomes": {"50 to 75 °C": "no growth of Ir, with solid C favoured", "100 to 250 °C": "no growth of Ir", "275 to 375 °C": "self-limited growth", "400 to 650 °C": "etching"}, "°C": [100, 150, 200, 250, 300, 350, 400], "Ir in a cycle": [0, 0, 0, 0.059, 0.81, 1.1, -0.47], "Ir from the precursor alone, with no sink for its carbon": [0, 0, 0, 0.013, 0, 0, 0], "Ir from the precursor alone, if its residues can form solids, and its carbon graphite, with no barrier": [0, 0, 0, 0.013, 0, 0, 0.7], "C left in broken ligands by its first dose": [12, 12, 12, 12, 15, 18, 18], "at_250_°C_where_the_cycles_give_no_growth": {"left_on_each_nm2": {"CCHCHC*": 1.7, "Ir(cyclo[CCH2CH2CHCHCH2CH2CH])(MeCp)*": 0.8, "C*": 0.11, "CH*": 0.087}, "most_limiting_step": "Ir(cyclo[CCH2CH2CHCHCH2CH2CH])(MeCp)* → Ir(MeCp)* + cyclo[CCH2CH2CHCHCH2CH2CH]*, in the dose and purge of O3. Its barrier on the bare face is 1.78 eV. Made ten times faster both ways, it raises the growth a few cycles later from 0.059 to 0.15, the most of 60 tried that pile up no residue. Over the last 20 of 200 more cycles the mean growth is 0.12 with that haste, and 0.059 without."}}, "r²SCAN+rVV10": {"outcomes": {"50 to 75 °C": "no growth of Ir, with solid C favoured", "100 to 250 °C": "no growth of Ir", "275 to 550 °C": "self-limited growth", "575 to 650 °C": "etching"}, "°C": [100, 150, 200, 250, 300, 350, 400], "Ir in a cycle": [0, 0, 0, 0.028, 0.62, 1.2, 1.3], "Ir from the precursor alone, with no sink for its carbon": [0, 0, 0, 0, 0, 0, 0], "Ir from the precursor alone, if its residues can form solids, and its carbon graphite, with no barrier": [0, 0, 0, 0.005, 0, 0, 0.67], "where_the_layer_swings_from_cycle_to_cycle_so_that_the_last_ones'_mean_is_given": "225 °C", "C left in broken ligands by its first dose": [12, 12, 12, 12, 13, 18, 18], "at_250_°C_where_the_cycles_give_no_growth": {"left_on_each_nm2": {"Ir(cyclo[CCH2CH2CHCHCH2CH2CH])(MeCp)*": 1.4, "CCHCHC*": 0.14}, "most_limiting_step": "Ir(cyclo[CCH2CH2CHCHCH2CH2CH])(MeCp)* → Ir(MeCp)* + cyclo[CCH2CH2CHCHCH2CH2CH]*, in the dose and purge of O3. Its barrier on the bare face is 1.84 eV. Made ten times faster both ways, it raises the growth a few cycles later from 0.028 to 0.18, the most of 58 tried that pile up no residue. Over the last 20 of 200 more cycles the mean growth is 0.17 with that haste, and 0.028 without."}}, "optB88-vdW": {"outcomes": {"50 to 125 °C": "no growth of Ir, with solid C favoured", "150 to 250 °C": "no growth of Ir", "275 to 375 °C": "self-limited growth", "400 to 650 °C": "etching"}, "°C": [100, 150, 200, 250, 300, 350, 400], "Ir in a cycle": [0, 0, 0.0062, 0.14, 1.1, 1.3, -0.66], "Ir from the precursor alone, with no sink for its carbon": [0, 0, 0, 0.015, 0, 0, 0], "Ir from the precursor alone, if its residues can form solids, and its carbon graphite, with no barrier": [0, 0, 0, 0.017, 0, 0, 0], "earlier_cycles_that_did_grow_where_the_last_doesn't,_if_ten_or_more": {"250 °C": 10}, "C left in broken ligands by its first dose": [12, 12, 12, 13, 19, 20, 20], "at_250_°C_where_the_cycles_give_no_growth": {"left_on_each_nm2": {"CCHCHC*": 1.6, "CCH2CH2CCCHCHC*": 0.44, "Ir(cyclo[CCH2CH2CHCHCH2CH2CH])(MeCp)*": 0.39, "CH*": 0.32}, "most_limiting_step": "CCH2CH2C* → 2 CH2C*, in the dose and purge of H2. Its barrier on the bare face is 1.48 eV. Made ten times faster both ways, it raises the growth a few cycles later from 0.14 to 0.22, the most of 64 tried that pile up no residue. Over the last 20 of 200 more cycles the mean growth is 0.21 with that haste, and 0.14 without."}}, "RPBE": {"outcomes": {"50 to 650 °C": "etching"}, "°C": [100, 150, 200, 250, 300, 350, 400], "Ir in a cycle": [-1.5, -6200000, -5800000, -5500000, -5300000, -5100000, -4900000], "Ir from the precursor alone, with no sink for its carbon": [0, 0, 0, 0, 0, 0, 0], "Ir from the precursor alone, if its residues can form solids, and its carbon graphite, with no barrier": [0, 0, 0, 0, 0, 0, 0], "C left in broken ligands by its first dose": [0, 0, 0, 0, 0, 0, 0]}, "rev-vdW-DF2, if every adsorbate crowds every other": {"50 to 150 °C": "no growth of Ir", "175 °C": "no growth of Ir, with solid IrO2 favoured", "200 to 275 °C": "no growth of Ir", "300 to 425 °C": "self-limited growth, with solid C favoured", "450 to 625 °C": "etching, with solid C favoured", "650 °C": "etching"}}, "one_simulated_cycle": {"about": "Cycle 5 of rev-vdW-DF2's simulation at 325 °C, on each nm². Only the largest amounts are given.", "doses": [{"dose": "Ir(MeCp)(cod)", "gases_given_off_less_taken_up": {"H2(g)": 6.6, "Ir(MeCp)(cod)(g)": -1.4, "cyclo[C(CH2)CHCHCHCH](g)": 0.0075}, "left_after_its_purge": {"CCHCHC*": 1.8, "CCHCHCHC*": 1.2, "CHCCHC*": 0.27, "Ir(cyclo[CCH2CH2CHCHCH2CH2CH])(MeCp)*": 0.18, "CCH2CH2CCCHCHC*": 0.14, "CCHCH2CCCHCHC*": 0.13}}, {"dose": "O3", "gases_given_off_less_taken_up": {"O2(g)": 3900000, "O3(g)": -2600000, "CO2(g)": 18, "H2O(g)": 5.6, "IrO3(g)": 0.067, "Ir(MeCp)(cod)(g)": 0.067, "H2(g)": 0.008}, "left_after_its_purge": {"O*": 8.3}}, {"dose": "H2", "gases_given_off_less_taken_up": {"H2O(g)": 8.3, "H2(g)": -8.3, "CH4(g)": 0.0071}, "left_after_its_purge": {"C*": 0.079}}]}, "simulated_window_up_to_400_°C": {"rev-vdW-DF2": "275 to 375 °C", "r²SCAN+rVV10": "275 to 400 °C", "optB88-vdW": "275 to 375 °C", "RPBE": "none", "agreement": "The functionals disagree on whether there is one.", "rev-vdW-DF2, if every adsorbate crowds every other": "none", "rev-vdW-DF2, if the steps whose tops weren't found have no barrier": "275 to 375 °C", "what the precursor's own deposition leaves of each window if its carbon can also become graphite with no barrier": {"rev-vdW-DF2": "275 to 375 °C", "r²SCAN+rVV10": "275 to 375 °C", "optB88-vdW": "275 to 375 °C"}, "caveat": "Within rev-vdW-DF2's window, a long dose of the precursor by itself favours solid C. It might go on decomposing on that solid, which the model can't show, so a real window may end far lower.", "solids_within_a_cycle": "At 325 °C rev-vdW-DF2 favours solid C after Ir(MeCp)(cod), by 0.84 eV an atom; and IrO2 after O3, by 0.97 eV an atom. The model keeps such atoms on top, for another dose to remove, so a real film may be less pure, or that solid."}}